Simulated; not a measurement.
{"formula": "VCoNi2", "space_group": "P4/mmm", "property": "magnetic ordering temperature, exchange couplings and magnons", "method": {"name": "r²SCAN linear response, with a classical Monte Carlo", "program": "The DFT code and UppASD 6.0.2"}, "notes": ["The spins are turned slightly, with all the electrons free to relax, and the energy is mapped on E = −Σ J e·e over pairs of unit vectors, so a positive J favours parallel spins.", "The Curie–Weiss temperature is much rougher than an ordering temperature, and can have the wrong sign where couplings compete.", "A coupling's neighbours are the number of such pairs that an atom of its first site has, on average.", "The remaining notes are on the crystal's structure and ground state.", "r²SCAN puts the magnetic metals Cr, Fe and Co too low in energy beside many of their compounds, so one that has been made can seem unstable, most of all where that element is among its competing phases.", "r²SCAN can give a metal moments that are too large, or that the real one lacks, and can choose the wrong order."], "caution": "Some of these results are doubtful; see the notes after them.", "values": {"curie_temperature_K": 398, "mean_field_temperature_K": 552, "curie_weiss_temperature_K": -899, "model_keeps_the_order": true, "magnon_bandwidth_meV": 610, "spin_wave_stiffness_meV_Å2": 6850, "exchange_stiffness_pJ_per_m": 7.0, "mean_spins_with_what_they_induce_μB": {"V": 0.73, "Co": 0.62}, "chief_couplings": [{"pair": "V–Co", "distance_Å": 2.46, "neighbours": 4, "spins": "opposed", "J_meV": -30.9}, {"pair": "V–Co", "distance_Å": 4.36, "neighbours": 8, "spins": "opposed", "J_meV": -6.2}, {"pair": "V–V", "distance_Å": 3.48, "neighbours": 4, "spins": "parallel", "J_meV": -7.3}, {"pair": "V–V", "distance_Å": 3.6, "neighbours": 2, "spins": "parallel", "J_meV": -5.5}, {"pair": "V–V", "distance_Å": 4.92, "neighbours": 4, "spins": "parallel", "J_meV": 7.6}, {"pair": "Co–Co", "distance_Å": 3.48, "neighbours": 4, "spins": "parallel", "J_meV": -6.0}, {"pair": "Co–Co", "distance_Å": 3.6, "neighbours": 2, "spins": "parallel", "J_meV": -11.6}, {"pair": "Co–Co", "distance_Å": 5.0, "neighbours": 8, "spins": "parallel", "J_meV": -5.4}]}, "structure": {"cell": {"a": 3.478, "c": 3.596}, "sites": [["V", "1a", 0, 0, 0], ["Co", "1c", 0.5, 0.5, 0], ["Ni", "2e", 0, 0.5, 0.5]], "relaxed_in": "r²SCAN", "starting_structure": "a calculated one from the Alexandria database"}, "ground_state": {"method": "r²SCAN", "program": "dft", "energy_above_hull_meV_per_atom": 49, "magnetic_order": "ferrimagnetic", "kind_of_order_is_decided_in_this_method": false}, "notes_on_the_results": {"notes": ["In this calculation it is a metal.", "All of one atom's couplings add up to: V +194, Co +72.5 meV. In such a sum each counts as positive where it favours this order. The model fades them out between 12 and 24 Å, and each sum is of the faded ones, though the chief couplings are given whole. Couplings that aren't listed change these sums markedly. In the model, parallel spins lie 189 meV per spin above this order, with the structure held.", "In the model this order is stable against every small turn, so no spiral, canting or other order lies lower.", "Moments this small change their size as they turn, which the model leaves out, so the temperatures may be wrong by a factor of two or more. Couplings that oppose this order cancel 41% of those that favour it. The Monte Carlo's figure is sensitive to errors in that share. In a ferrimagnet the Curie–Weiss temperature describes only the susceptibility far above the transition, and says little about the transition itself.", "The magnons are from linear spin-wave theory without anisotropy. Their stiffness is the geometric mean of three principal values that run from 3900 to 9100 meV Å². The higher magnons would be broadened by the electrons' spin flips. The model holds these small moments at a fixed size, so its magnons may be far off.", "The response is on a k-mesh of 2,000 points, with a smearing of 0.1 eV.", "A metal's distant couplings converge slowly. In our test on 142 metals of up to 16 atoms, by the force theorem, a k-mesh 1.5 times as fine, with the couplings faded out by 36 Å, changed the mean-field temperature by a median 1%. It changed those stiffnesses and magnon speeds that we would give as values by a median 3%, and one in ten by over 14%, and it reversed the order's stability against small turns in 9 of the metals.", "The remaining notes are on the crystal's structure and ground state.", "Another structure of this formula, one built by analogy with a form of TaCoNi₂, in space group Amm2, lies 25 meV per atom below the crystal."]}, "run_times": {"this_property": ["r²SCAN single point (4 atoms, 320 k-points, spin-polarised, light settings): 7 s on 4 vCPUs (Intel Xeon).", "r²SCAN single point with exchange couplings (4 atoms, 2,000 k-points, spin-polarised): 9.8 min on 4 vCPUs (Intel Xeon).", "UppASD, classical Heisenberg Monte Carlo temperature scan with the model's ground state and spin waves (2 spins and 2,696 couplings per cell, supercells of some thousands of spins): 7.5 min on 4 vCPUs (AMD EPYC).", "Together these used 70 vCPU-minutes."]}}